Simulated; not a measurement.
{"formula": "CsCuScBr6", "space_group": "P1", "property": "relaxed structure and formation energy", "method": {"name": "r²SCAN+rVV10", "program": "dft"}, "notes": ["The hull is built from a list of measured and predicted phases of these elements, in the same method. Most of those were relaxed by a learned potential and then loosely by DFT, which in a few left the potential's cell as it was.", "In our tests the cohesive energies of 22 transition metals missed by 0.4 eV per atom on average, and a compound carries its elements' errors in proportion.", "A label such as Br1 counts that element's sites, in the structure's order.", "The formation energy is relative to bcc Cs, fcc Cu, hcp Sc (ferromagnetic in r²SCAN+rVV10, unlike the real metal; the moments lower that metal by about 40 meV per Sc atom) and solid Br₂.", "Our list of phases has no other structure of this formula, so none was compared.", "Without a U, the gap in r²SCAN+rVV10 of a compound with moments on an open d shell can be several times too narrow.", "r²SCAN+rVV10 can choose the wrong magnetic order, or give one to a crystal that really has none."], "caution": "Some of these results are doubtful; see the notes after them.", "structure": {"cell": {"a": 6.533, "b": 6.52, "c": 6.952, "alpha": 93.82, "beta": 101.43, "gamma": 103.64}, "sites": [["Cs", "1a", 0, 0, 0], ["Cu", "1a", 0.8766, 0.2906, 0.4343], ["Sc", "1a", 0.4707, 0.5619, 0.536], ["Br", "1a", 0.1053, 0.5677, 0.286], ["Br", "1a", 0.2063, 0.1947, 0.5843], ["Br", "1a", 0.4166, 0.771, 0.833], ["Br", "1a", 0.5567, 0.3448, 0.2206], ["Br", "1a", 0.6891, 0.8953, 0.4033], ["Br", "1a", 0.7956, 0.4458, 0.7472]], "relaxed_in": "r²SCAN+rVV10", "before_relaxation": {"source": "a calculated one from the Alexandria database", "space_group": "P1", "cell": {"a": 6.764, "b": 6.813, "c": 8.057, "alpha": 93.61, "beta": 94.86, "gamma": 112.39}, "sites": [["Cs", "1a", 0, 0, 0], ["Cu", "1a", 0.7292, 0.2963, 0.492], ["Sc", "1a", 0.3738, 0.6382, 0.5024], ["Br", "1a", 0.0678, 0.5989, 0.2733], ["Br", "1a", 0.07, 0.3278, 0.6472], ["Br", "1a", 0.41, 0.9249, 0.7373], ["Br", "1a", 0.4594, 0.3489, 0.2982], ["Br", "1a", 0.6682, 0.9451, 0.348], ["Br", "1a", 0.6733, 0.5468, 0.696]]}}, "values": {"formation_energy_eV_per_atom": -1.451, "energy_above_hull_meV_per_atom": 58, "cohesive_energy_eV_per_atom": 3.45, "band_gap_eV": 0.7, "gap_is_direct": false, "least_direct_gap_eV": 0.8, "density_g_per_cm3": 4.27, "volume_Å3_per_atom": 31.12, "magnetic_order": "ferromagnetic", "kind_of_order_is_decided_in_this_method": false, "net_moment_μB_per_formula_unit": 1.0, "dimensions_of_bonding": 3, "is_polar": true, "nearest_neighbours_Å": {"Cu–Br": 2.43, "Sc–Br": 2.53, "Cs–Br": 3.61}, "neighbours": {"Cs": "11 Br at 3.61 to 4.18 Å and 1 Cu at 3.78 Å [1 more Br at 4.49 Å]", "Cu": "5 Br at 2.43 to 2.55 Å", "Sc": "6 Br at 2.53 to 2.75 Å [ScBr₆ octahedron, angles 79 to 99°]", "Br1, Br2, Br5 and Br6": "1 Cu at 2.44 to 2.55 Å, 1 Sc at 2.63 to 2.69 Å (Cu–Br–Sc 90 to 152°) and 2 Cs at 3.61 to 4.18 Å", "Br3": "1 Sc at 2.53 Å and 2 Cs at 3.67 and 3.73 Å", "Br4": "1 Cu at 2.43 Å, 1 Sc at 2.75 Å (Cu–Br–Sc 90°) and 1 Cs at 3.76 Å"}, "shortest_distances_of_other_pairs_Å": {"Cu–Sc": 3.67}, "lowest_mixture_of_other_formulas": [{"formula": "Cs3Sc2Br9", "space_group": "P6_3/mmc", "share_of_atoms": 0.518, "formation_energy_eV_per_atom": -2.08, "structure_is_from": "the Materials Project"}, {"formula": "CuBr2", "space_group": "C2/m", "share_of_atoms": 0.333, "formation_energy_eV_per_atom": -0.422, "structure_is_from": "the Materials Project"}, {"formula": "ScBr3", "space_group": "R-3", "share_of_atoms": 0.148, "formation_energy_eV_per_atom": -1.954, "structure_is_by_analogy": true}], "energy_above_that_mixture_meV_per_atom": 58}, "notes_on_the_results": {"notes": ["DFT reaches this structure both by itself and after a learned potential has taken the relaxation's first steps. No distortion of lower symmetry was looked for, except any that an order of spins or orbitals brings, so the crystal may be unstable against one.", "Another state ties with parallel spins, which are shown by convention.", "The crystal's relaxation moved far from the starting structure.", "Through its 5 Br, Cu shares edges with 2 Sc, and a corner with 1 Sc. Through its 6 Br, Sc shares edges with 2 Cu, and a corner with 1 Cu. That count leaves out Cs.", "The magnetic order is undecided, since the lowest states are too close to rank with confidence.", "The gap depends on the order: in r²SCAN+rVV10 and on the same k-points, another state, with opposed spins and no net moment, has a gap that is 0.06 eV wider.", "The band gap is indirect, from Γ to a point near k = (−0.35, 0.32, 0.48). Both edges of the gap belong to the minority spin. The least direct gap within one spin lies at Γ. Here k is in the reciprocal axes of the conventional cell."], "on_the_method": {"known_error": "On compounds with a large volume per atom in our tests, it missed measured formation enthalpies by 0.06 eV per atom and volumes by 1.7% on average. Its competing phases and elements may have used any of our builds. Put on one zero, their energies agreed within 0.13 meV per atom in nine of ten, but about one magnetic run in fifty ended in another state."}}, "run_times": {"relaxation_and_ground_state": ["The learned potential PET-MAD, first guess at the structure, which DFT may not use (9 atoms): 14 s on 4 vCPUs (AMD EPYC).", "r²SCAN+rVV10 single point, 23 runs (spin-polarised): from 7 s (9 atoms, 48 k-points, light settings) to 49 s (18 atoms, 72 k-points) on 16 vCPUs, summing to 7.2 min.", "r²SCAN+rVV10 single point (9 atoms, 48 k-points, light settings): 19 s on 4 vCPUs (Intel Xeon).", "r²SCAN+rVV10 relaxation, 4 runs (9 atoms, spin-polarised): from 17 s (36 k-points, 2 steps) to 35 s (36 k-points, 10 steps) on 16 vCPUs, summing to 1.7 min.", "r²SCAN+rVV10 single point with band energies, 2 runs (9 atoms, 144 k-points, spin-polarised): 36 s (bands at 25 k-points) and 81 s (bands at 256 k-points) on 16 vCPUs (Intel Xeon).", "Together these used 2.9 vCPU-hours."]}}